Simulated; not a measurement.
{"formula": "Na5YMo4O16", "space_group": "I4_1/a", "property": "Bader charges", "method": {"name": "r²SCAN, with Bader's analysis of the density", "program": "our DFT code", "known_error": "In our tests on over 100 crystals, our DFT code's and VASP's mean charges of an element differed by 0.01 e in the median, and by about 0.3 e at most, in perchlorates, where our DFT code's match a calculation with all the electrons."}, "notes": ["Sites are numbered by element in the order of the structure's list, and are given only where an element's atoms differ by 0.05 e or more.", "A Bader charge is not an oxidation state: in a salt it's usually smaller, and in an alloy it also counts how the atoms share the space.", "Our own script averages the atoms' charges, and gives any maximum of the density on a bond between two like atoms of a non-metal or metalloid to those atoms.", "The remaining notes are on the crystal's structure and ground state.", "In a wide-gap oxide of Ti, V, Nb, Ta, Mo or W, the gap in r²SCAN is typically 0 to 15% below the measured edge of absorption, by our tests."], "structure": {"origin_choice": 2, "cell": {"a": 11.382, "c": 11.332}, "sites": [["Na", "4a", 0, 0.25, 0.125], ["Na", "16f", 0.1207, 0.0458, 0.8435], ["Y", "4b", 0, 0.25, 0.625], ["Mo", "16f", 0.0935, 0.0681, 0.3626], ["O", "16f", 0.0303, 0.398, 0.275], ["O", "16f", 0.0611, 0.3628, 0.7892], ["O", "16f", 0.0827, 0.4295, 0.5613], ["O", "16f", 0.1803, 0.4656, 0.9805]], "relaxed_in": "r²SCAN", "starting_structure": "a measured one from the Crystallography Open Database"}, "values": {"mean_charges_e": {"Na": 0.9, "Y": 2.34, "Mo": 2.73, "O": -1.11}, "charges_of_unlike_sites_e": {"O1": -1.1, "O2": -1.13, "O3": -1.16, "O4": -1.06}, "mean_basin_volumes_Å3": {"Na": 8.9, "Y": 12.0, "Mo": 10.3, "O": 16.7}}, "ground_state": {"method": "r²SCAN", "program": "our DFT code", "energy_above_hull_meV_per_atom": 0, "magnetic_order": "none"}, "run_times": {"this_property": ["Our DFT code, r²SCAN single point with Bader charges (52 atoms, 4×4×4 k-mesh): 33 s on 16 vCPUs (Intel Xeon)."]}}